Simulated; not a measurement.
{"formula": "TlInAl2Br8", "space_group": "R-3", "property": "effective masses", "method": {"name": "r²SCAN+rVV10 without spin–orbit coupling or phonons, as the bare bands' conductivity masses, averaged over each edge's carriers at 300 K", "program": "The DFT code and BoltzTraP2 26.3.1", "known_error": "Without spin–orbit coupling, masses in compounds of Tl, Pb, Bi, Po or At can be far off, and in our tests on two lead chalcogenides were about four times the measured ones or more."}, "notes": ["A carrier's mass is the harmonic mean over directions.", "The distance to the next band is the least at one k-point, among the states within 0.1 eV of the edge.", "Spin–orbit coupling on its heavy atoms can change the masses markedly.", "Coordinates of k are in the reciprocal axes of the conventional cell.", "The remaining notes are on the crystal's structure and ground state.", "Without spin–orbit coupling, the gap in r²SCAN+rVV10 of a halide of Tl or Pb is typically about 10% too narrow.", "With spin–orbit coupling a gap in r²SCAN+rVV10 is usually too narrow, so it needn't be nearer the real one than the gap without."], "caution": "Some of these results are doubtful; see the notes after them.", "structure": {"cell": {"a": 6.988, "c": 28.116}, "sites": [["Tl", "3a", 0, 0, 0], ["In", "3b", 0, 0, 0.5], ["Al", "6c", 0, 0, 0.2594], ["Br", "6c", 0, 0, 0.3409], ["Br", "18f", -0.0066, 0.3953, 0.4351]], "relaxed_in": "r²SCAN+rVV10", "starting_structure": "a calculated one from the Alexandria database"}, "values": {"electron_mass_mₑ": 1.1, "electron_masses_by_direction_mₑ": {"in the ab plane": 1.2, "along c": 1.0}, "electron_density_of_states_mass_mₑ": 3.0, "effective_density_of_conduction_states_at_300_K_per_cm3": 1.3e+20, "conduction_bottom_at": "zone-boundary point k = (0, 0, 1.5)", "distance_to_the_next_conduction_band_eV": 0.13, "hole_mass_mₑ": 2.3, "hole_masses_by_direction_mₑ": {"in the ab plane": 3.0, "along c": 1.6}, "hole_density_of_states_mass_mₑ": 4.6, "effective_density_of_valence_states_at_300_K_per_cm3": 2.4e+20, "valence_top_at": "near k = (0.14, 0, 0)", "distance_to_the_next_valence_band_eV": 0.73}, "ground_state": {"method": "r²SCAN+rVV10", "program": "dft", "energy_above_hull_meV_per_atom": 15, "magnetic_order": "none"}, "notes_on_the_results": {"notes": ["With spin–orbit coupling the conduction bottom is at Γ, so the electrons' masses may differ from these."]}, "run_times": {"this_property": ["r²SCAN+rVV10 single point with band energies, 5 runs (12 atoms, 25 k-points): from 8 s (bands at 35 k-points) to 29 s (bands at 320 k-points) on 16 vCPUs (Intel Xeon), summing to 93 s.", "r²SCAN+rVV10 single point with band energies (12 atoms, 25 k-points, bands at 1 k-point): 4 s on 4 vCPUs (AMD EPYC).", "BoltzTraP2, band interpolation and Boltzmann transport (12 atoms, 4 bands, 529 irreducible k-points): 6 s on 4 vCPUs (AMD EPYC).", "Together these used 25 vCPU-minutes."]}}